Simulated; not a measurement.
{"formula": "Si7C", "space_group": "P-43m", "property": "optical response and colour of a metal", "method": {"name": "r²SCAN", "program": "dft", "known_error": "In our tests on 21 metals, its reflectance near 633 nm missed the measured one by 4 percentage points in the median, but by 19 to 28 in copper, TiN and AuAl₂, and in an earlier test by 38 in VN."}, "notes": ["The spectrum is that of independent particles, without local fields or spin–orbit coupling. The free electrons' damping isn't calculated, but taken as 0.1 eV. The transitions between bands are smeared by 0.1 eV, and their lifetimes, which would smooth peaks and dips, are left out.", "A reflectance is a flat surface's at normal incidence, and the colour is that of its mirror reflection in daylight. They and ε are means over polarisations. The film is free-standing and has that mean ε, and the sunlight is AM1.5G. The sphere is far smaller than the wavelength, and a value for a range is a mean over photon energy."], "caution": "Some of these results are doubtful; see the notes after them.", "structure": {"cell": {"a": 5.172}, "sites": [["Si", "3c", 0, 0.5, 0.5], ["Si", "4e", 0.2249, 0.2249, 0.2249], ["C", "1a", 0, 0, 0]], "relaxed_in": "r²SCAN", "starting_structure": "an ordered model of a disordered alloy, made by putting other elements into a structure from the Materials Project or the Crystallography Open Database and relaxing it with the learned potential PET-OMat"}, "values": {"unscreened_plasma_energy_of_free_electrons_eV": null, "lowest_plasmon_eV": null, "interband_onset_eV": null, "reflectance_percent": {"450 nm": 40, "550 nm": 35, "633 nm": 34, "650 nm": 34}, "permittivity_at_633_nm": {"ε1": 14, "ε2": 2.0}, "interband_ε2": {"0.5 eV": 0.89, "0.75 eV": 1.2, "1 eV": 1.5, "1.25 eV": 1.6, "1.5 eV": 1.9, "2 eV": 1.9, "3 eV": 5.8, "5 eV": 19}, "colour_CIELAB": {"L*": 66, "a*": 0, "b*": -5, "C*": 5}, "sunlight_absorbed_by_an_opaque_piece_percent": 65, "daylight_through_a_10_nm_film_percent": 54, "absorption_of_a_small_sphere_in_water_um2_per_um3": {"400 to 700 nm": 1.7, "700 to 1350 nm": 0.92}, "mean_interband_ε2_from_800_to_2500_nm": 1.4}, "ground_state": {"method": "r²SCAN", "program": "dft", "energy_above_hull_meV_per_atom": 261, "magnetic_order": "none"}, "notes_on_the_results": {"notes": ["In this method it is a semimetal, whose few free carriers depend on how the Fermi level is smeared. Their plasma energy comes out about 0.7 eV, which is too rough to count as a value, and the plasmon gets none either.", "Up to 8 eV, the mean ε₂ of the transitions between bands has a local peak of 29 at 4.1 eV. It is already over 1 at 0.3 eV, the lowest energy that is looked at, so no onset is given. But it falls under 1 higher up. Counting only energies below 5 eV, it stays there longest from 0.33 eV, and that stretch ends at 0.61 eV.", "The absorption of a small sphere of it in water has no strong, clear peak between 0.5 and 5 eV, but rises to 28 μm² per μm³ by 5 eV. The sphere's plasmon needs ε₁ near −3.5 and a small ε₂."]}, "run_times": {"this_property": ["r²SCAN single point with independent-particle optics (8 atoms, 500 k-points, 42 empty bands): 75 s on 4 vCPUs (AMD EPYC)."]}}